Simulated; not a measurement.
{"formula": "Ni2HfSn", "space_group": "Fm-3m", "property": "sound speeds, the Debye temperature, and rough estimates of the thermal conductivity", "method": {"name": "Christoffel's equation for sound, starting from the crystal as relaxed in OFR2", "program": "VASP 6.6.1", "run_in": "OFR2", "by_quantity": ["Debye temperature, longitudinal speed of sound, transverse speed of sound: OFR2, from the elastic constants"], "in_general": "The elastic constants, from strained cells in the ground state's own method, give the speeds and the Debye temperature. Cahill's model gives the conductivity of a glass, and Slack's formula a rough one for the crystal, with no scattering calculated and the anharmonicity guessed from Poisson's ratio. In our test on 51 measured crystals, with r²SCAN's elastic constants, Slack's was typically off by a factor of 2.6, either way. The ground state's own program gives the stresses. Our own scripts fit the elastic constants to them, and apply the published formulas."}, "values": {"longitudinal_sound_speed_of_a_polycrystal_in_km/s": 4.61, "shear_sound_speed_of_a_polycrystal_in_km/s": 2.14, "Debye_mean_of_the_sound_speeds_in_km/s": 2.37, "highest_sound_speed_in_any_direction_in_km/s": 4.97, "lowest_sound_speed_in_any_direction_in_km/s": 1.54, "acoustic_impedance_of_a_polycrystal_in_MRayl": 53.2, "Debye_temperature_from_the_elastic_constants_in_K": 287, "least_lattice_thermal_conductivity_at_300_K_by_Cahill's_model_in_W/(m_K)": 0.75, "lattice_thermal_conductivity_at_300_K_by_Slack's_formula_in_W/(m_K)": null}, "structure": {"cell": {"a": 6.203}, "sites": [["Ni", "8c", 0.25, 0.25, 0.25], ["Hf", "4a", 0, 0, 0], ["Sn", "4b", 0.5, 0.5, 0.5]], "relaxed_in": "OFR2", "starting_structure": "a measured one from the Crystallography Open Database"}, "notes_on_the_results": {"notes": ["Sound, from the elastic constants by VASP's OFR2: in a polycrystal 4.61 km/s lengthwise and 2.14 in shear, from a bulk modulus of 175 GPa, a shear modulus of 52.9 GPa and a density of 11.54 g/cm³. Its acoustic impedance is 53.2 MRayl.", "The three waves' speeds in km/s are 4.28, 2.67 and 2.67 along a. Over all directions they range from 1.54 to 4.97.", "Debye temperature: 287 K, from a mean speed of 2.37 km/s, which is over the single crystal's directions and weights the slowest waves most.", "Cahill's model gives 0.75 W/(m K) at 300 K for the conductivity that its lattice would have as a glass, which is roughly the least that it could have.", "In OFR2 it is a metal, whose electrons carry and scatter heat, so Slack's estimate is left out."]}, "run_times": {"this_calculation": ["The learned potential PET-OMat, finite-difference Hessian to precondition DFT's relaxation, 2 runs (4 atoms): 10 to 11 s each on 4 vCPUs (AMD EPYC).", "VASP, OFR2 relaxation in a fixed cell for the elastic constants, 2 runs (4 atoms, 17×17×17 k-mesh, 3 steps): 9.2 to 9.7 min each on 32 vCPUs (AMD EPYC).", "Together these used 10 vCPU-hours."]}}